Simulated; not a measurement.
{"formula": "Sc6WO12", "space_group": "R-3", "property": "vacancy", "of": {"defect": "O vacancy", "site": ["O", "18f", 0.0243, 0.1847, 0.8796], "charge": 0}, "method": {"name": "r²SCAN supercell, relaxed in a fixed cell", "program": "dft", "known_error": "In 25 pure metals the vacancy's energy was 0.3 eV from the measured one on average and up to 1.1 eV off, and O's in twelve oxides 0.8 eV and up to 1.9; no alloy or metallic compound was checked, and of magnetic compounds only two oxides, whose O vacancies were 0.3 and 0.9 eV too high."}, "notes": ["It is in a supercell of 114 atoms that repeats every 11.1 Å.", "In the compound the chemical potential of O is at most its element's, and wherever it is lower, the vacancy costs less by as much.", "Only the neutral defect was calculated, though in a crystal with a gap a charged one may cost less.", "An element's sites are numbered in the order in which the structure lists them.", "The values leave out spin–orbit coupling.", "The remaining notes are on the crystal's structure and ground state.", "In a wide-gap oxide of Ti, V, Nb, Ta, Mo or W, the gap in r²SCAN is typically 0 to 15% below the measured edge of absorption, by our tests."], "values": {"formation_energy_with_its_atom_put_in_its_element_eV": 6.01, "the_same_with_no_atom_moved_eV": 6.55, "element_as": "O₂ molecules", "change_of_net_moment_muB": 0.0}, "structure": {"cell": {"a": 9.242, "c": 8.728}, "sites": [["Sc", "18f", 0.0331, 0.2498, 0.639], ["W", "3a", 0, 0, 0], ["O", "18f", 0.0243, 0.1847, 0.8796], ["O", "18f", 0.0242, 0.2169, 0.3945]], "relaxed_in": "r²SCAN", "starting_structure": "a calculated one from the Materials Cloud three-dimensional crystals database, as copied in the data set Massive Atomic Diversity"}, "ground_state": {"method": "r²SCAN", "program": "dft", "energy_above_hull_meV_per_atom": 0, "magnetic_order": "none"}, "notes_on_the_results": {"notes": ["Of the sites that DFT relaxed, the cheapest is O1.", "Relaxing moves the nearest atoms: 1 W by 0.12 Å outwards; 2 Sc by 0.09 Å outwards on average.", "The crystal's gap in r²SCAN is 3.63 eV, and the vacancy leaves 2.0 electrons in it, about 2.9 eV above the valence band.", "A learned potential (PET-OMat) gave DFT its first guesses, and found no other low minimum by pushing the atoms around this vacancy. From the undistorted crystal, DFT reached the same energy. Also relaxed: O2, 0.32 eV higher (its largest move is Sc's 0.32 Å, its tightest new contact is O–Sc at 2.29 Å and its highest filled level lies about 3.2 eV above the valence band)."]}, "run_times": {"this_property": ["The learned potential PET-OMat, relaxations of a supercell with a vacancy (113 atoms, 2 defect positions): 2.3 min on 16 vCPUs (AMD EPYC).", "r²SCAN relaxation in a fixed cell, 9 runs (4 k-points): from 4.1 min (114 atoms, 4 steps) to 34 min (113 atoms, spin-polarised, 13 steps) on 16 vCPUs (AMD EPYC), summing to 1.7 h.", "r²SCAN single point, 12 runs (113 atoms): from 46 s (4 k-points) to 16 min (4 k-points, spin-polarised) on 16 vCPUs, summing to 60 min.", "r²SCAN single point, 2 runs (19 atoms): 5 s (24 k-points) and 10 s (72 k-points) on 4 vCPUs (AMD EPYC).", "Together these used 44 vCPU-hours.", "Its runs, timed or not, include those on the perfect crystal, but not any shared ones behind its element's energy."]}}